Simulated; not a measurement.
{"conductor": "TaN (WC type)", "boundary": "(33-65) twin boundary", "disorientation_deg": 97, "series": ["The resistance of grain boundaries in TaN (WC type): twins by 180° on planes through [1-100]", "The resistance of the (33-65) twin boundary in WC type conductors"], "method": "Landauer transmission at zero bias between two semi-infinite perfect crystals, from plane-wave PAW DFT in our DFT code, in r²SCAN, PBEsol and LDA, all on one structure. The junction's potential comes from a slab of 366 atoms, with about 25 Å or more of each crystal, k-points that span 38 Å or more, Fermi–Dirac occupations at 300 K and no search for lower electronic states. Each crystal's potential comes from a bulk run of its own. The plane waves fade out smoothly around 510 eV in r²SCAN, 480 eV in PBEsol and 510 eV in LDA. The conductance per area, G, is averaged over the electrons' energies at 300 K, with the atoms at rest, and is summed over 992 inequivalent k-points in r²SCAN, which the program refined. With G₁ and G₂ the perfect crystals' ballistic conductances, the specific resistance is 1/G − (1/G₁ + 1/G₂)/2, a formula that takes the arriving electrons' directions to be randomised. G is both spins' sum, as if they mixed freely in the crystals. 1 fΩ m² is 10⁻¹⁵ Ω m². In r²SCAN, PBEsol and LDA we left out the program's second self-consistent run, at 300 K and on refined k-points.", "structure_found_by": "The clean boundary is flat, ordered and at 0 K. 5,486 trials on interatomic potentials, ranked by the learned potential PET-MAD, proposed its forms, at the crystal's own composition. r²SCAN relaxed the best in a periodic bicrystal, whose boundaries are about 13 Å apart, and this is the lowest that ended soundly, or the simplest that ties with it. It was then set between two perfect crystals at r²SCAN's lattice, which were held at the offset of that bicrystal's grains, and r²SCAN relaxed the 19 Å between them again, in a slab with about 7 Å or more of each.", "tests": "On 15 ordered grain boundaries in 11 conductors, 25 Å of each crystal in the slab changed the resistance by at most 0.5%. Relaxing a region about 10 Å thicker around each of those boundaries changed its resistance by at most 2%. As a second code, SIESTA with TBtrans repeated 200 of our smaller ordered boundaries in PBEsol, on the same structures and by the same formula. Of those, 95 had a guest, and 183 were drawn at random. It gave no result on 2 more. Our DFT code's whole resistance differed from SIESTA's by a median 1.3%, and by at most 20%.", "lab_check": "We found no usable measurement of the resistance of a boundary or fault in such a compound. On elemental metals' clean boundaries this method missed its lab check, as in earlier studies, since real polycrystals resisted up to several times as much.", "doubts": ["Some of these results are doubtful; see the notes after them."], "results": {"r²SCAN": {"specific_resistance_fOhm_m2": 75.2, "conductance_per_fOhm_m2": 0.009284, "perfect_crystal's_ballistic_conductance_per_fOhm_m2": 0.0307, "percent_of_channels_reflected": 69.8, "specific_resistance_by_spin_fOhm_m2": {"up": 166, "down": 138}, "program's_estimate_of_the_k_sum's_error_in_the_conductance_percent": 1.0}, "PBEsol": {"specific_resistance_fOhm_m2": 46.3, "conductance_per_fOhm_m2": 0.01411, "perfect_crystal's_ballistic_conductance_per_fOhm_m2": 0.0407, "percent_of_channels_reflected": 65.3, "specific_resistance_by_spin_fOhm_m2": {"up": 92.3, "down": 92.3}, "program's_estimate_of_the_k_sum's_error_in_the_conductance_percent": 1.0}, "LDA": {"specific_resistance_fOhm_m2": 45.7, "conductance_per_fOhm_m2": 0.01438, "perfect_crystal's_ballistic_conductance_per_fOhm_m2": 0.042, "percent_of_channels_reflected": 65.7, "specific_resistance_by_spin_fOhm_m2": {"up": 91.2, "down": 91.2}, "program's_estimate_of_the_k_sum's_error_in_the_conductance_percent": 1.0}}, "range_across_methods_as_percent_of_their_mean": 52.9, "resistivity_that_one_such_boundary_across_a_line_every_10_nm_would_add_uOhm_cm": {"r²SCAN": 752, "PBEsol": 463, "LDA": 457}, "copper_calculated_likewise": {"boundary": "Σ5 (210)[001] symmetric tilt boundary", "specific_resistance_fOhm_m2": {"r²SCAN": 0.142, "PBEsol": 0.14, "LAK": 0.146}, "this_boundary's_over_that": {"r²SCAN": 530, "PBEsol": 330}}, "the_boundary": {"about": "In r²SCAN, for the clean boundary in the periodic bicrystal. A bond joins unlike atoms within 2.78 Å. An atom is disturbed if its neighbours lie, as a root mean square, over a tenth of the shortest bond from their places in either grain.", "lattice_constants_A": [2.937, 2.937, 2.885], "energy_J_m2": 3.365, "excess_volume_A3_per_A2": 0.81, "repeat's_area_A2": 57.7, "the_boundary's_plane_is": "no mirror or glide plane", "disturbed_atoms_per_nm2": 58.9, "net_bonds_missing_per_nm2": 27.7, "shortest_distances_A": {"bicrystal": {"N–N": 2.65, "N–Ta": 1.94, "Ta–Ta": 2.65}, "bulk": {"N–N": 2.88, "N–Ta": 2.23, "Ta–Ta": 2.88}}}, "its_electrons": {"method": "r²SCAN", "percent_reflected_at_0.15_eV_below_the_Fermi_level_at_it_and_0.15_eV_above": [50, 70, 84], "least_and_most_Bader_charge_e": {"between_the_crystals": {"Ta": [1.04, 2.11], "N": [-1.72, -1.59]}, "in_the_lower_crystal": {"N": -1.66, "Ta": 1.66}}, "least_and_most_moment_muB": {"Ta": [-0.04, 0.22], "N": [0.0, 0.02]}}, "structure": {"repeat_in_the_plane_A": [[5.0862, 0.0, 0.0], [-2.5431, 11.3486, 0.0]], "lower_crystal": {"fills_the_heights_below_A": 3.626, "vectors_A": [[5.0862, 0.0, 0.0], [2.5431, 11.3486, 0.0], [0.0, 4.0995, 0.3732]], "atoms_A": [["Ta", 2.932, 2.585, 4.466], ["N", 3.779, 2.435, 6.519]]}, "atoms_between_A": [["Ta", 0.39, 5.734, 3.721], ["N", 1.237, 7.784, 3.905], ["Ta", 0.387, 9.835, 4.094], ["N", 3.778, 0.537, 4.278], ["Ta", 2.932, 2.588, 4.469], ["N", 3.781, 4.636, 4.654], ["Ta", 2.933, 6.683, 4.841], ["N", -1.308, 8.734, 5.021], ["Ta", -2.159, 10.786, 5.211], ["N", 1.233, 1.488, 5.398], ["Ta", 0.391, 3.539, 5.59], ["N", 1.241, 5.587, 5.773], ["Ta", 0.389, 7.631, 5.959], ["N", 1.23, 9.687, 6.14], ["Ta", 2.924, 0.393, 6.337], ["N", 3.774, 2.443, 6.527], ["Ta", 2.939, 4.487, 6.711], ["N", -1.304, 6.536, 6.895], ["Ta", 2.932, 8.576, 7.071], ["N", -1.313, 10.639, 7.247], ["Ta", 0.373, 1.342, 7.448], ["N", 1.242, 3.394, 7.633], ["Ta", 0.41, 5.439, 7.842], ["N", 1.24, 7.48, 8.018], ["Ta", 0.382, 9.527, 8.193], ["N", 3.748, 0.255, 8.376], ["Ta", 2.918, 2.327, 8.613], ["N", 3.776, 4.36, 8.786], ["Ta", 2.94, 6.387, 8.963], ["N", -1.301, 8.429, 9.11], ["Ta", -2.179, 10.448, 9.265], ["N", 1.196, 1.206, 9.478], ["Ta", 0.356, 3.258, 9.691], ["N", 1.287, 5.316, 9.81], ["Ta", 0.413, 7.342, 10.094], ["N", 1.205, 9.414, 10.253], ["Ta", 2.864, 0.106, 10.437], ["N", 3.785, 2.266, 10.648], ["N", -1.338, 6.323, 10.941], ["Ta", 2.821, 4.232, 10.964], ["Ta", 2.91, 8.313, 11.189], ["N", -1.288, 10.294, 11.208], ["Ta", 0.269, 0.878, 11.419], ["N", 1.234, 7.473, 12.213], ["N", 3.669, 0.06, 12.391], ["Ta", 0.282, 9.399, 12.46], ["Ta", 0.066, 3.272, 12.545], ["Ta", -0.427, 6.364, 12.77], ["N", 1.973, 3.524, 12.779], ["N", -1.32, 8.19, 13.062], ["Ta", 2.329, 1.403, 13.304], ["N", 4.044, 2.498, 14.119], ["Ta", 2.939, 4.566, 14.219], ["Ta", 4.738, 0.263, 14.246], ["Ta", 2.355, 7.64, 14.413], ["N", 1.306, 9.602, 14.443], ["N", 1.369, 5.766, 14.74], ["N", 1.302, 1.297, 15.182], ["Ta", -0.38, 10.617, 15.365], ["N", -1.252, 8.613, 15.673], ["Ta", -0.328, 6.546, 15.745], ["N", 3.906, 4.596, 16.034], ["Ta", -0.324, 2.523, 16.077], ["N", 3.869, 0.471, 16.287], ["Ta", 2.165, 9.7, 16.457], ["N", 1.32, 7.681, 16.671], ["Ta", 2.159, 5.629, 16.83], ["N", 1.275, 3.58, 17.102], ["Ta", 2.153, 1.537, 17.178], ["N", -1.225, 10.825, 17.414], ["Ta", -0.387, 8.757, 17.606], ["N", -1.241, 6.719, 17.799], ["Ta", -0.382, 4.672, 17.98], ["N", 3.853, 2.615, 18.125], ["Ta", 4.704, 0.58, 18.321], ["N", 1.315, 9.877, 18.527], ["Ta", 2.15, 7.812, 18.714], ["N", 1.312, 5.763, 18.905], ["Ta", 2.146, 3.712, 19.081], ["N", 1.313, 1.663, 19.261], ["Ta", -0.383, 10.971, 19.451], ["N", -1.238, 8.921, 19.653], ["Ta", -0.391, 6.865, 19.838], ["N", 3.849, 4.815, 20.026], ["Ta", -0.388, 2.761, 20.208], ["N", 3.851, 0.718, 20.386], ["Ta", 2.155, 10.017, 20.575], ["N", 1.307, 7.967, 20.77], ["Ta", 2.155, 5.913, 20.954], ["N", 1.307, 3.864, 21.14], ["Ta", 2.155, 1.815, 21.322], ["N", -1.236, 11.116, 21.508], ["Ta", -0.389, 9.067, 21.698], ["N", -1.237, 7.015, 21.889], ["Ta", -0.389, 4.964, 22.072], ["N", 3.85, 2.914, 22.259], ["Ta", 4.698, 0.865, 22.444], ["N", 1.307, 10.165, 22.63]], "upper_crystal": {"fills_the_heights_above_A": 22.726, "vectors_A": [[-5.0862, 0.0, 0.0], [-2.5431, -11.3486, 0.0], [0.0, -4.0995, 0.3732]], "atoms_A": [["Ta", -0.389, 8.764, 17.594], ["N", -1.236, 8.914, 19.647]]}}, "notes_on_the_results": {"doubts": ["Few or none of the search's random starts led straight to this form, so a lower one may well exist.", "In r²SCAN, PBEsol and LDA: a crystal has few channels. ", "In PBEsol and LDA: the program warned of lost moment."]}, "run_times": ["r²SCAN relaxation between two leads, in our DFT code, in which at least one calculation stopped for want of memory: 1,452 s on 32 vCPUs (AMD EPYC).", "r²SCAN relaxation between two leads, in our DFT code (174 atoms): 126 s on one H100.", "transmission in our DFT code, with no result as it ran out of memory, 12 runs: 30 to 529 s each on one H100.", "r²SCAN transmission in our DFT code, in which at least one calculation stopped for want of memory, 4 runs: 3 to 14 s each on 32 vCPUs (AMD EPYC, Intel Xeon).", "PBEsol transmission in our DFT code, in which at least one calculation stopped for want of memory, 4 runs: 3 to 7 s each on 32 vCPUs (AMD EPYC, Intel Xeon).", "LDA transmission in our DFT code, in which at least one calculation stopped for want of memory, 4 runs: 3 to 8 s each on 32 vCPUs (AMD EPYC, Intel Xeon).", "r²SCAN transmission in our DFT code (366 atoms): 3,748 s on one H100.", "PBEsol transmission in our DFT code (366 atoms): 3,713 s on one H100.", "LDA transmission in our DFT code (366 atoms): 3,520 s on one H100."]}